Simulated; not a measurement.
{"formula": "NaCr5Se8", "space_group": "C2/m", "property": "magnetic ground state among collinear orders", "method": {"name": "r²SCAN", "program": "dft", "known_error": "On insulators without a U in our tests, it told rightly whether a magnet has a net moment or is an antiferromagnet in 124 of 135, missed measured ordered moments by 0.4 μB on average, and gave an order to 9 of 22 that really have none. Its competing phases and elements may have used one too. Put on one zero, their energies agreed within 0.13 meV per atom in nine of ten, but about one magnetic run in fifty ended in another state."}, "notes": ["The moments are spins alone, and a site's is that within a sphere whose radius is about 0.4 of its atom's shortest bond.", "A label such as Cr1 counts that element's sites, in the structure's order."], "caution": "Some of these results are doubtful; see the notes after them.", "values": {"magnetic_order": "ferromagnetic", "kind_of_order_is_decided_in_this_method": true, "net_moment_μB_per_formula_unit": 15.0, "magnetisation_T": 0.58, "site_moments_μB": {"Cr1": 2.88, "Cr2": 2.96, "Cr3": 2.92, "Se1": -0.11, "Se2": -0.1, "Se3": -0.14, "Se4": -0.12}, "list_of_orders": [{"order": "parallel spins", "energy_meV_per_magnetic_atom": 0}, {"order": "spins opposed in all of the Cr2–Cr3 pairs at 3.17 Å, none of the Cr3–Cr3 pairs at 3.52 Å, none of the Cr1–Cr2 pairs at 3.58 Å, all of the Cr2–Cr2 pairs at 3.91 Å, all of the Cr1–Cr3 pairs at 4.57 Å and all of the Cr2–Cr3 pairs at 4.84 Å", "energy_meV_per_magnetic_atom": 10.4}, {"order": "spins opposed in none of the Cr2–Cr3 pairs at 3.17 Å, none of the Cr3–Cr3 pairs at 3.52 Å, none of the Cr1–Cr2 pairs at 3.58 Å, all of the Cr2–Cr2 pairs at 3.91 Å, none of the Cr1–Cr3 pairs at 4.57 Å and none of the Cr2–Cr3 pairs at 4.84 Å", "energy_meV_per_magnetic_atom": 10.5}]}, "structure": {"cell": {"a": 19.059, "b": 3.664, "c": 8.987, "beta": 106.44}, "sites": [["Na", "2a", 0, 0, 0], ["Cr", "2d", 0, 0.5, 0.5], ["Cr", "4i", 0.1561, 0, 0.4664], ["Cr", "4i", 0.2044, 0, 0.8338], ["Se", "4i", 0.0774, 0, 0.6475], ["Se", "4i", 0.2629, 0, 0.3469], ["Se", "4i", 0.3303, 0, 0.0119], ["Se", "4i", 0.4211, 0, 0.6892]], "relaxed_in": "r²SCAN", "starting_structure": "a calculated one from the Materials Project"}, "ground_state": {"method": "r²SCAN", "program": "dft", "energy_above_hull_meV_per_atom": 15}, "notes_on_the_results": {"notes": ["By their coarse meshes of k-points, the list's energies can be several meV off.", "This is the lowest state found from 29 collinear starts. The list's distances and energies, per Cr, are from rougher runs with fewer k-points, on the structure relaxed from parallel spins. With the two compared states relaxed and with the full k-points, the best other state lies 6.2 meV per Cr higher. The list leaves out further states, from +12.6 up.", "Without a U, the gap in r²SCAN of a compound with moments on an open d shell can be several times too narrow."]}}